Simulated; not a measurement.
{"formula": "YGeS", "space_group": "I4/mmm", "property": "relaxed structure and formation energy", "method": {"name": "r²SCAN", "program": "dft", "known_error": "On compounds other than oxides and halides in our tests, it missed measured formation enthalpies by 0.06 eV per atom and volumes by 1.6% on average. Its competing phases and elements may have used any of our builds. Put on one zero, their energies agreed within 0.13 meV per atom in nine of ten, but about one magnetic run in fifty ended in another state."}, "notes": ["A learned potential took the relaxation's first steps, and DFT finished it. No distortion of lower symmetry was looked for, except any that an order of spins or orbitals brings, so the crystal may be unstable against one.", "The hull is built from a list of measured and predicted phases of these elements, in the same method. Most of those were relaxed by a learned potential and then loosely by DFT, which in a few left the potential's cell as it was.", "In our tests the cohesive energies of 22 transition metals missed by 0.4 eV per atom on average, and a compound carries its elements' errors in proportion.", "The states at the Fermi level are averaged over about 0.1 eV.", "The formation energy is relative to hcp Y (ferromagnetic in r²SCAN, unlike the real metal; the moments lower that metal by about 40 meV per Y atom), diamond Ge and orthorhombic S₈.", "Our list of phases has no other structure of this formula, so none was compared."], "values": {"formation_energy_eV_per_atom": -1.512, "energy_above_hull_meV_per_atom": 74, "cohesive_energy_eV_per_atom": 5.16, "band_gap_eV": 0.0, "states_at_fermi_level_per_eV_per_atom": 0.31, "unenhanced_sommerfeld_coefficient_mJ_per_K2_per_mol_of_atoms": 0.72, "density_g_per_cm3": 5.11, "volume_Å3_per_atom": 20.96, "magnetic_order": "none", "dimensions_of_bonding": 3, "is_polar": false, "nearest_neighbours_Å": {"Ge–Ge": 2.66, "Y–S": 2.76}, "neighbours": {"Y": "5 S (4 at 2.76 and 1 at 2.88 Å) and 4 Ge at 3.24 Å", "Ge": "4 Ge at 2.66 Å and 4 Y at 3.24 Å", "S": "5 Y (4 at 2.76 and 1 at 2.88 Å) [SY₅ square pyramid]"}, "shortest_distances_of_other_pairs_Å": {"Y–Y": 3.77}, "lowest_mixture_of_other_formulas": [{"formula": "Y5GeS5", "space_group": "C2/m", "share_of_atoms": 0.733, "formation_energy_eV_per_atom": -2.162, "structure_is_from": "Alexandria"}, {"formula": "Ge", "share_of_atoms": 0.267}], "energy_above_that_mixture_meV_per_atom": 74}, "structure": {"cell": {"a": 3.768, "c": 17.713}, "sites": [["Y", "4e", 0, 0, 0.1487], ["Ge", "4c", 0, 0.5, 0], ["S", "4e", 0, 0, 0.3112]], "relaxed_in": "r²SCAN", "before_relaxation": {"source": "a calculated one from the Alexandria database", "space_group": "I4/mmm", "cell": {"a": 3.791, "c": 17.724}, "sites": [["Y", "4e", 0, 0, 0.1494], ["Ge", "4c", 0, 0.5, 0], ["S", "4e", 0, 0, 0.3116]]}}, "notes_on_the_results": {"notes": ["Through its 5 S, Y shares edges with 8 Y, and corners with 4 Y (Y–S–Y 150°). That count leaves out Ge.", "No lower state came from starting with parallel spins. The first, coarse run had moments, which died in the relaxation."]}, "run_times": {"relaxation_and_ground_state": ["The learned potential PET-MAD, first guess at the structure, which DFT may not use (6 atoms): 13 s on 4 vCPUs (AMD EPYC).", "r²SCAN single point, 5 runs (6 atoms): from 5 s (256 k-points, light settings) to 11 s (72 k-points, spin-polarised) on 4 vCPUs (Intel Xeon), summing to 42 s.", "r²SCAN relaxation (6 atoms, 400 k-points, spin-polarised, 6 steps): 8 s on 16 vCPUs (AMD EPYC).", "r²SCAN single point with band energies (6 atoms, 512 k-points, bands at 184 k-points): 15 s on 4 vCPUs (Intel Xeon).", "Together these used 6.8 vCPU-minutes."]}}